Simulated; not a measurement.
{"formula": "RbLi3U4S12", "space_group": "Im-3", "property": "effective masses", "method": {"name": "r²SCAN without spin–orbit coupling or phonons, as the bare bands' conductivity masses, averaged over each edge's carriers at 300 K", "program": "The DFT code and BoltzTraP2 26.3.1"}, "notes": ["The distance to the next band is the least at one k-point, among the states within 0.1 eV of the edge.", "The moments are held in their order, which a real crystal may have lost at 300 K. Another order, even of nearly the same energy, can halve or double a heavy mass.", "Values are capped at 50 mₑ. A heavier mass is only rough, and the interpolation's noise can make it far too light.", "In reality an actinide's 5f bands are much changed by spin–orbit coupling and by correlation, which are left out, so the figures for any edge that is made of them are only a rough guide.", "The remaining notes are on the crystal's structure and ground state.", "A partly filled 5f shell has several states in r²SCAN, and a calculation can end in one that is up to 0.1 eV per atom above the lowest, with another gap and another ranking of the magnetic orders.", "The ground state's moments on uranium are the spins alone, without the orbital moments that spin–orbit coupling brings. The real moments on uranium, and their order, may be quite different, or they may vanish.", "r²SCAN puts the filled 5f levels of uranium too high and the empty ones too low, so the real gap may be much wider than r²SCAN's.", "With spin–orbit coupling a gap in r²SCAN is usually too narrow, so it needn't be nearer the real one than the gap without.", "r²SCAN can choose the wrong magnetic order, or give one to a crystal that really has none."], "caution": "Some of these results are doubtful; see the notes after them.", "values": {"electron_mass_mₑ": 7.8, "electron_density_of_states_mass_mₑ": 12, "effective_density_of_conduction_states_at_300_K_per_cm3": 1e+21, "distance_to_the_next_conduction_band_of_its_spin_eV": 0.0, "hole_mass_mₑ": "over 50", "hole_density_of_states_mass_mₑ": 40, "effective_density_of_valence_states_at_300_K_per_cm3": 6.3e+21, "distance_to_the_next_valence_band_of_its_spin_eV": 0.0}, "structure": {"cell": {"a": 9.862}, "sites": [["Rb", "2a", 0, 0, 0], ["Li", "6b", 0, 0.5, 0.5], ["U", "8c", 0.25, 0.25, 0.25], ["S", "24g", 0, 0.1824, 0.3078]], "relaxed_in": "r²SCAN", "starting_structure": "a calculated one from the Alexandria database"}, "ground_state": {"method": "r²SCAN", "program": "dft", "energy_above_hull_meV_per_atom": 78, "magnetic_order": "antiferromagnetic"}, "notes_on_the_results": {"notes": ["Three bands of one spin meet at the conduction bottom, to within 5 meV.", "Holes: 3400 mₑ in all directions. Their density-of-states mass, with all bands and valleys, is 39.7 mₑ. At the edge's own wavevector, the next band of its spin lies 0.01 eV lower. Among the states within 0.1 eV of the edge, that vertical distance falls to zero.", "The gap of these bands, 1.24 eV, is well under HSE06's, 2.21, so their edges may be other states than the real ones, or have other shapes.", "The magnetic cell is twice as large as the crystal's primitive cell. That folds the bands, so the next band can be the same one, brought from another wavevector.", "The remaining notes are on the crystal's structure and ground state.", "The ground state's band edges weren't searched for again with spin–orbit coupling, so its gap with that may be too wide."], "on_the_method": {"known_error": "We have no test on magnets or on bands as narrow as its electrons' and holes', whose masses depend strongly on the functional, and whose real carriers often hop as small polarons."}}, "run_times": {"this_property": ["r²SCAN single point with band energies, 8 runs (40 atoms, 108 k-points, spin-polarised): from 34 s (bands at 9 k-points) to 3.1 min (bands at 160 k-points) on 16 vCPUs, summing to 15 min.", "BoltzTraP2, band interpolation and Boltzmann transport (40 atoms, 58 bands, 107 irreducible k-points): 8 s on 4 vCPUs (Intel Xeon).", "Together these used 4.1 vCPU-hours."]}}